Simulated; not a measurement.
{"fragment": "BH3", "formula": "BH3", "covered_by": "acac*, 4 in the cell, or 2.5 a nm²", "abbreviations": {"acac": "acetylacetonate, C5H7O2"}, "face": "Ru(0001)", "about": "Part of a network of reactions for the thermal atomic layer deposition of Ru on itself. The slab was cut from the crystal at rev-vdW-DF2's lattice (a = 2.711, c = 4.276 Å), and is 6.4 Å thick, with its lowest 50% of atoms held. In rev-vdW-DF2's tests of this slab with Cl, CO and an adatom, a finer k-mesh than the energies' moved an energy of adsorption by up to 0.01 eV (0.5%), a wider cell (where the site was the same) by 0.01 eV (0.6%), and more held layers by 0.07 eV (3.3%), where the percentages are of those energies' mean size.", "method": "Plane-wave PAW DFT in our DFT code. rev-vdW-DF2 made the structures and vibrations, from starts that learned potentials proposed, and r²SCAN+rVV10, optB88-vdW and RPBE are single points on those structures. optB88-vdW is close kin to rev-vdW-DF2, so their agreement shows little. RPBE has no dispersion, so it binds large fragments too weakly, to the slab and to each other. A star marks what is adsorbed. Energies are electronic, with no zero-point energy unless they say so. PET-MAD ran with D3 dispersion. The slab is Ru100, with its lowest 50 atoms held, in a cell of 1.59 nm² by 25 Å, with a dipole correction. Its k-mesh is 2×2 shifted for structures and 3×3 shifted for energies, which are extrapolated from a Gaussian smearing of 0.2 eV. Each energy had a search for lower electronic states. rev-vdW-DF2's also tested for a magnet, and the other methods have spin only where it found one. In a bond or a structure the slab's atoms are marked (s) and the layer's (l), and z is from the slab's highest atom under the layer alone. Atoms count as bonded within 1.22 times the sum of their covalent radii plus 0.1 Å, and hollows of different stacking aren't told apart. Wavenumbers are with the slab held still, so by the reduced mass the stretch of a bond to one of its atoms is too low, by up to about half where that atom is much the lighter. The layer is held still too, so the stretch of a heavy atom's bond to one of its light atoms can be several times too low. The layer's copies are spectators, and whatever the equation names is added to them. Every structure has that same count, which stay whole on the slab but are arranged anew, and its energy is taken against the layer alone, as its own search arranged it, which needn't be the lowest way. What is added can squeeze the spectators into the rest of a small cell, which can cost more than on a wide face at this coverage. Only a metal atom that is added, bare or in a complex, may bond to spectators, and not if one of its ligands is their like. Any other bond to one counts as another species, and so as another step. Whether such a layer would form, or last at a process's temperature, isn't tested here.", "the_layer_alone_in_rev-vdW-DF2": {"copies_by_their_bonds": {"C to 1 Ru (×2); O to 1 Ru (×2)": 2, "C to 1 Ru (×3); O to 1 Ru; O to 2 Ru": 1, "C to 1 Ru; H to 1 Ru (×2); O to 1 Ru (×2)": 1}}, "known_errors": ["Against 9 binding energies of H, O and small molecules on Ru, Rh and Ir, derived from measurements, the mean absolute error was 0.33 eV (29% of the mean size) in rev-vdW-DF2, 0.49 (43%) in r²SCAN+rVV10, 0.33 (29%) in optB88-vdW and 0.29 (25%) in RPBE. In rev-vdW-DF2, all of them were too strong. RPBE's error is mostly that of NH₃ and two alkanes, which it binds too weakly or not at all. In rev-vdW-DF2, 7 differences between them of over 0.2 eV (0.61 on average) were 25% off, and 100% had the right sign. So rev-vdW-DF2 missed our pass mark (0.2 eV and 25%, with differences under 50% off and 85% right in sign). Trends between faces are barely tested. No measured case had a halogen, a precursor or a large ligand, or was on Mo or a compound.", "That check is of clean faces. Among spectators only two values were checked, water's binding among O on Ru and CO's barrier to burning among O on Rh (with 0.44 of a layer, against the measured 0.5), and the mean absolute error was 0.18 eV (20% of the mean size) in rev-vdW-DF2, 0.33 (37%) in r²SCAN+rVV10, 0.18 (21%) in optB88-vdW and 0.27 (30%) in RPBE. These are too few for a pass.", "A lower arrangement may exist. A fragment that is no step's reactant has seldom had such a start.", "Of 161 random states and tops on covered faces, a search twice as long from another seed found one lower by over 0.1 eV for 29 (18%), by 1.12 eV at most, and only a higher one for 25. It found one for 1 of the 2 that had none.", "In 14 random cases with no spin in the narrower cells, VASP's r²SCAN+rVV10 gave the saddles' heights over their two ends within 0.008 eV of this program's on average (1.0% of their mean size), and 0.04 eV at worst."], "search": "The learned potential PET-MAD relaxed 73 starts, and then 32 changes to the lowest. Some were set aside, as it bonded to a spectator (3 starts). Another learned potential relaxed the lowest again. DFT relaxed 4 of the proposed structures.", "reaction": "BH3(g) → BH3*", "its_energy_eV": {"covered": {"rev-vdW-DF2": -2.93, "r²SCAN+rVV10": -3.22, "optB88-vdW": -2.69, "RPBE": -1.97, "range": "1.25 eV, 46% of their mean size (0.53 eV without RPBE)", "signs": "agree"}, "clean": {"rev-vdW-DF2": -3.0, "r²SCAN+rVV10": -3.34, "optB88-vdW": -2.76, "RPBE": -2.37}}, "rise_from_the_clean_face_eV": {"rev-vdW-DF2": 0.07, "r²SCAN+rVV10": 0.11, "optB88-vdW": 0.07, "RPBE": 0.4, "range": "0.33 eV, 203% of their mean size (0.04 eV without RPBE)", "signs": "agree"}, "in_rev-vdW-DF2": {"bonded": "B to 3 Ru; H to 1 Ru (×3)", "bonded_on_the_clean_face": "B to 3 Ru; H to 1 Ru (×3)", "bonds_to_the_slab_Å": {"B1–Ru(s)": [2.15, 2.16, 2.18], "H2–Ru(s)": [1.88], "H3–Ru(s)": [1.87], "H4–Ru(s)": [1.88]}, "own_bonds_Å": {"B1–H2": 1.3, "B1–H3": 1.29, "B1–H4": 1.29}, "bader_charge_e": -0.31, "bader_charges_e": {"B1": 1.02, "H2": -0.44, "H3": -0.46, "H4": -0.44}, "work_function_eV": {"the_layer_alone": 3.63, "with_it": 3.59}, "wavenumbers_cm-1": "384 394 451 587 703 730 937 948 1216 1879 1940 1952", "to_the_nearest_spectators_Å": ["H3–H(l) 1.99", "H4–H(l) 2.18", "H3–H(l) 2.20"], "structure_Å": "B1 0.00 0.00 1.33; H2 1.08 -0.60 1.74; H3 -0.04 1.24 1.71; H4 -1.07 -0.62 1.72; Ru(s) -1.40 -0.76 -0.12; Ru(s) 0.00 1.63 -0.12; Ru(s) 1.40 -0.75 -0.11; H(l) 0.91 2.31 3.09; H(l) -1.98 -2.15 2.97; H(l) -2.18 1.74 1.83"}, "notes": ["Some of the clean face's values are from a cell of another width."], "run_times": ["a search for a fragment's layers with the learned potential PET-MAD (226 atoms): 8,138 s on 16 vCPUs (AMD EPYC).", "anneals by molecular dynamics, and relaxations with a learned potential, and not DFT (156 atoms): 108 s on one shared H100.", "relaxations with a learned potential, and not DFT, 2 runs (156 to 160 atoms): 3 s each on one shared H100.", "rev-vdW-DF2 relaxation of a slab in our DFT code, 8 runs (156 to 160 atoms): 301 to 7,700 s each on 16 vCPUs (AMD EPYC, Intel Xeon).", "a run of our DFT code that needed more memory (156 atoms): 382 s on 16 vCPUs (AMD EPYC).", "rev-vdW-DF2 single point on a slab in our DFT code, with a search for lower electronic states (156 atoms): 546 s on 32 vCPUs (AMD EPYC).", "a search for a fragment's poses with the learned potential PET-MAD (104 atoms): 178 s on 16 vCPUs (AMD EPYC).", "a search for a fragment's poses among spectators with the learned potential PET-MAD (160 atoms): 675 s on 16 vCPUs (Intel Xeon).", "rev-vdW-DF2 single point on a slab in our DFT code, with a search for lower electronic states, 3 runs (156 to 160 atoms): 96 to 2,007 s each on 16 vCPUs (AMD EPYC, Intel Xeon).", "r²SCAN+rVV10 single point on a slab in our DFT code, with a search for lower electronic states, 2 runs (156 to 160 atoms): 494 to 575 s each on 16 vCPUs (AMD EPYC).", "optB88-vdW single point on a slab in our DFT code, with a search for lower electronic states, 2 runs (156 to 160 atoms): 174 to 214 s each on 16 vCPUs (AMD EPYC, Intel Xeon).", "RPBE single point on a slab in our DFT code, with a search for lower electronic states, 2 runs (156 to 160 atoms): 143 to 324 s each on 16 vCPUs (AMD EPYC, Intel Xeon).", "rev-vdW-DF2 force constants of an adsorbate by finite differences in our DFT code (160 atoms): 980 s on 16 vCPUs (AMD EPYC)."]}